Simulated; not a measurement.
{"formula": "Hg3Se2Cl2", "space_group": "I2_13", "property": "point defect", "of": {"defect": "Hg on Se's site"}, "method": {"name": "HSE06 supercell at one k-point, with the atoms held where r²SCAN+rVV10 left them after a search in PBEsol, and corrected for its size", "program": "VASP 6.6.1, with our DFT code for the band gap and the permittivities, and pydefect 0.10.1 for the correction"}, "notes": ["Charges from +2 to −4 were calculated, in a supercell of 56 atoms whose images lie 12.8 Å apart. There, at one mean-value k-point, away from Γ, VASP relaxed 22 defect structures with PBEsol, and then, with r²SCAN+rVV10, the best at each charge that the defect held. A relaxation stops, often at its first step in the second functional, once it is predicted to gain under 4 meV more in the first or 8 meV in the second, and that gain is counted. One that runs out of steps may have up to 50 meV left. The size correction (after Kumagai and Oba) uses a static permittivity of 14.2.", "Only the nearest neighbours are listed, so longer bonds may be left out.", "The remaining notes are on the crystal's structure and ground state.", "The gap in r²SCAN+rVV10 is typically 20 to 30% too narrow, by our tests."], "caution": "Some of these results are doubtful; see the notes after them.", "structure": {"cell": {"a": 9.058}, "sites": [["Hg", "12b", 0.3084, 0, 0.25], ["Se", "8a", 0.2768, 0.2768, 0.2768], ["Cl", "8a", 0.0189, 0.0189, 0.0189]], "relaxed_in": "r²SCAN+rVV10", "starting_structure": "a measured one from the Crystallography Open Database"}, "values": {"host_band_gap_eV": 2.89, "stable_charges": null, "transition_levels": [{"charges": "+2/0", "above_valence_band_eV": 1.77, "below_conduction_band_eV": 1.12}, {"charges": "0/-2", "above_valence_band_eV": 2.78, "below_conduction_band_eV": 0.11}]}, "ground_state": {"method": "r²SCAN+rVV10", "program": "our DFT code", "energy_above_hull_meV_per_atom": 0, "magnetic_order": "none"}, "notes_on_the_results": {"notes": ["VASP then ran HSE06 on seven of the defect's structures and on the perfect cell, with the atoms held. Those are the states that were stable in r²SCAN or might become so, and the hybrid hasn't tested any other charge. The valence-band top is the perfect cell's highest level, moved by r²SCAN's step from its k-point to the true top, and the gap of 2.9 eV is HSE06's by our DFT code. These values leave out spin–orbit coupling, which narrows the ground state's gap by 0.02 eV.", "The study in r²SCAN has these doubts. A separate search, for the crystal's doping limits, found this defect lower, with a formation energy at the valence-band top of −3.63 eV at a charge of +4 and −2.26 eV at +3. So which charges are stable isn't settled, nor is any level or energy that this undercuts. The hybrid ran only on its structures, so a level beside a charge of +4 and +3 isn't settled here either.", "As the Fermi level rises through the gap, the defect's charge seems to go from +2 to 0, then −2. (+2/0) lies 1.77 eV above the valence-band top and 1.12 eV below the conduction-band bottom. It takes more than one electron at once (negative U), and there the charge +1 lies 0.19 eV higher. (0/−2) lies 2.78 eV above the valence-band top and 0.11 eV below the conduction-band bottom. It takes more than one electron at once (negative U), and there the charge −1 lies 0.23 eV higher.", "Counting from the valence-band top, the study from r²SCAN+rVV10's energies, in the same gap, has (+2/0) at 1.61 eV; (0/−2) at 2.58 eV.", "At a charge of −2, it has 3 Hg at 2.71 Å and 1 Cl at 2.89 Å, where Se had 3 Hg at 2.54 Å, and one Cl atom has moved 0.8 Å towards the defect's site. At a charge of 0, it has 1 Cl at 2.58 Å, 2 Hg at 2.61 to 3.07 Å and 1 Se at 3.32 Å, where Se had 3 Hg at 2.54 Å (of which 1 Hg is now 3.15 Å away), and lies 0.9 Å off the site, and one Cl atom has moved 0.8 Å towards the defect's site. At a charge of +2, it has 2 Cl at 2.52 to 2.86 Å and 2 Hg at 2.77 Å, where Se had 3 Hg at 2.54 Å (of which 1 Hg is now 4.09 Å away), and lies 0.7 Å off the site, and one Hg atom has moved 1.2 Å away from the defect's site.", "That near the conduction-band bottom, and at so high a charge, (0/−2) may not lie in the gap at all, given the error of the correction for the cell's size.", "HSE06 often makes so wide a gap too narrow, by a few tenths of an eV or, in the widest, by over 2 eV, so levels may lie further from one edge or both than is given, and one just inside the true gap may be missed."], "on_the_method": {"known_error": "This sort of defect wasn't checked systematically, but donors' levels deeper than 0.1 eV were 0.3 eV from measured ones on average, and anion vacancies' 0.5 eV."}}, "run_times": {"this_property": ["Our DFT code, r²SCAN single point, 2 runs (14 atoms): 10 s (3×3×3 k-mesh) and 23 s (5×5×5 k-mesh) on 4 vCPUs (Intel Xeon).", "Our DFT code, r²SCAN single point with band energies, 2 runs (14 atoms, 3×3×3 k-mesh): 20 s (bands at 9 k-points) and 23 s (bands at 22 k-points) on 4 vCPUs (Intel Xeon).", "Our DFT code, HSE06 single point with band energies (14 atoms, 3×3×3 k-mesh, bands at 1 k-point): 30 s on 16 vCPUs (AMD EPYC).", "Our DFT code, r²SCAN single point with band energies (14 atoms, 4×4×4 k-mesh, bands at 4 k-points): 19 s on 4 vCPUs (Intel Xeon).", "Our DFT code, r²SCAN DFPT Γ-point phonons, permittivity and Born charges with their ground state (14 atoms, 4×4×4 k-mesh, further k-points of its own for the field's response): 45 s on 16 vCPUs (AMD EPYC).", "pydefect, finite-size charge corrections, 31 runs: 2 to 3 s each on 4 vCPUs, summing to 73 s.", "Its runs, timed or not, include those on the perfect crystal, and the semilocal search for the defect's structures."]}}